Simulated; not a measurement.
{"material": "GaN with Lu on 8.33% of the cation sites, as a (0001) film at -1% biaxial strain", "wanted": "its permittivity, stiffness and piezoelectric constants", "series": ["GaN with 4 X on cation sites, in a cell of 48 formula units, as a film at -1% strain: the element X changes", "GaN with 4 Lu on cation sites, in a cell of 48 formula units, as a film: the strain changes", "GaN with n Lu on cation sites, in a cell of 48 formula units, as a film at -1% strain: the number n changes"], "method": "Plane-wave PAW DFT in our DFT code, at 0 K, in a neutral periodic cell of 48 formula units, Ga44Lu4N48, with a smooth cutoff centred at 570 eV (510 in HSE06). Structures were searched with the learned potential PET-MAD, and relaxed on the forces of r²SCAN+rVV10. The cations are in one fixed quasi-random arrangement. The film is a bulk cell with no surfaces, whose plane is held at this strain from the same composition's stress-free wurtzite phase (positive is tensile). Its height is free. Values in r²SCAN, PBEsol and LDA are each relaxed again in that functional, on its own lattice. Gaps are between the last filled and the first empty level on four k-points that include Γ, after a search for lower electronic states, and HSE06's are on the r²SCAN+rVV10 structures. Optical permittivities and Born charges are by perturbation theory, on k-points that our DFT code refines. The ions' harmonic response, the stiffness and the Berry phases are by finite differences on a shifted 2×2×2 k-mesh.", "definitions": "Permittivities are relative and at fixed strain, stiffnesses are at fixed field, and piezoelectric constants are the proper ones. All are those of one domain, with no part from moving walls, hopping defects or a change of phase. Axis 3 is c, from a cation to the anion that it bonds along c, and the tensors are averaged about it. d33f = e33/C33 and e31f = e31 − e33·C13/C33 are a clamped film's, kt² = e33²/(e33² + ε₀·ε33·C33), and the sound speed is the longitudinal one at open circuit. Stiffnesses are the slopes of the stress in the strained state, and C13 is that of σ3. The effective polar frequency is that at which one vibration with all the Born charges' strength would give the ions' part of the permittivity. The shifts are means along axis 3, for a field or a strain along it, and linearity is tested only there. Coordinations are Hoppe's effective ones.", "known_errors": ["Mean errors of r²SCAN+rVV10 against measurements at room temperature, with marks that were set beforehand: undoped wurtzites' stiffness, 5% on 15 values (mark 10%); undoped wurtzites' piezoelectric constants, 17% on 6 values (mark 20%); undoped wurtzites' static permittivity, 8% on 5 values (mark 15%); d33 in wurtzite alloys other than AlScN, 57% on 4 values (mark 30%), which misses; their gain in d33, 37% on 6 changes with doping (mark 50%); wurtzites' optical permittivity, 12% on 11 values (mark 10%) and 37% on 5 changes with doping (mark 50%), which misses.", "For GaN alone, the sizes were off by these amounts: static permittivity +0 to +1% (2 values); stiffness −2 to +5% (5 values); optical permittivity +1% (1 value).", "Most alloys' measured values are films' or resonators', and laboratories differ by up to about half, so that error may not all be the method's. Strained films, GaN's piezoelectric constants and hosts other than AlN, GaN and ZnO weren't checked against measurements.", "Against denser k-meshes, in three alloys, the semilocal permittivities, stiffnesses and e33 moved by 0.2% at most, and the shears' e by under 2%.", "In 8 polar cells VASP, along our DFT code's patterns of shifts, differed on average by 12.6% in the ions' part of ε33, 1.2% in e33 and 0.3% in C33.", "In 12 nitride alloys, the standard deviation between two or three quasi-random arrangements was 0 to 8% in e33, 1 to 12% in d33f and 0 to 5% in ε33."], "phases": {"wurtzite": {"static_permittivity_33": {"r²SCAN+rVV10": 10.89, "r²SCAN": 10.99, "PBEsol": 11.52, "LDA": 11.05}, "static_permittivity_11": {"r²SCAN+rVV10": 9.58, "r²SCAN": 9.64, "PBEsol": 10.14, "LDA": 9.78}, "optical_permittivity_33": {"r²SCAN+rVV10": 5.69, "r²SCAN": 5.67, "PBEsol": 6.18, "LDA": 6.0}, "optical_permittivity_11": {"r²SCAN+rVV10": 5.46, "r²SCAN": 5.45, "PBEsol": 5.93, "LDA": 5.76}, "e33_C_per_m2": {"r²SCAN+rVV10": 0.85, "r²SCAN": 0.79, "PBEsol": 0.8, "LDA": 0.86}, "e31_C_per_m2": {"r²SCAN+rVV10": -0.56, "r²SCAN": -0.52, "PBEsol": -0.54, "LDA": -0.57}, "e15_C_per_m2": {"r²SCAN+rVV10": -0.36, "r²SCAN": -0.33, "PBEsol": -0.34, "LDA": -0.36}, "d33f_pm_per_V": {"r²SCAN+rVV10": 2.35, "r²SCAN": 2.19, "PBEsol": 2.32, "LDA": 2.34}, "e31f_C_per_m2": {"r²SCAN+rVV10": -0.82, "r²SCAN": -0.77, "PBEsol": -0.79, "LDA": -0.84}, "thickness_coupling_kt2_percent": {"r²SCAN+rVV10": 2.0, "r²SCAN": 1.7, "PBEsol": 1.8, "LDA": 2.0}, "C33_GPa": {"r²SCAN+rVV10": 363, "r²SCAN": 359, "PBEsol": 344, "LDA": 367}, "C11_GPa": {"r²SCAN+rVV10": 344, "r²SCAN": 342, "PBEsol": 325, "LDA": 346}, "C12_GPa": {"r²SCAN+rVV10": 149, "r²SCAN": 145, "PBEsol": 141, "LDA": 152}, "C13_GPa": {"r²SCAN+rVV10": 114, "r²SCAN": 110, "PBEsol": 108, "LDA": 118}, "C44_GPa": {"r²SCAN+rVV10": 85, "r²SCAN": 86, "PBEsol": 80, "LDA": 84}, "sound_speed_along_c_km_per_s": {"r²SCAN+rVV10": 7.45, "r²SCAN": 7.43, "PBEsol": 7.26, "LDA": 7.42}, "gap_eV": {"r²SCAN+rVV10": 2.49, "r²SCAN": 2.48, "PBEsol": 2.02, "LDA": 2.25, "HSE06": 3.36}, "lattice_constants_A": {"r²SCAN+rVV10": [3.189, 5.237], "r²SCAN": [3.196, 5.248], "PBEsol": [3.193, 5.248], "LDA": [3.163, 5.202]}, "what_explains_them_in_r²SCAN+rVV10": {"c_over_a": 1.642, "mean_u": 0.3758, "least_and_most_buckling_of_a_column_A": [0.55, 0.69], "volume_per_cation_site_A3": 23.06, "density_g_per_cm3": 6.66, "by_element": {"Ga": {"coordination": 4.0, "bond_A": 1.942, "bader_charge_e": 1.66, "born_charge_11_33_e": [2.64, 2.78], "shift_against_N_pm_per_MV_per_cm": 0.23, "shift_against_N_pm_per_percent_of_strain": 0.72}, "Lu": {"coordination": 4.0, "bond_A": 2.134, "bader_charge_e": 1.95, "born_charge_11_33_e": [2.83, 3.08], "shift_against_N_pm_per_MV_per_cm": 0.3, "shift_against_N_pm_per_percent_of_strain": 2.78}, "N": {"coordination": 3.9, "bond_A": 1.95, "bader_charge_e": -1.68, "born_charge_11_33_e": [-2.66, -2.8]}}, "mean_stress_in_the_plane_GPa": -4.1, "effective_polar_frequency_11_33_per_cm": [557, 523], "ions'_part_of_the_permittivity_33": {"linear": 5.2, "between fields of ±1 MV/cm": 5.21}, "with_the_ions_clamped": {"e33_C_per_m2": -0.9, "C33_GPa": 446}, "ions'_part_of_e33_C_per_m2": {"linear": 1.76, "between strains of ±0.5%": 1.76}}}}, "changes": {"from": "GaN with Lu on 8.33% of the cation sites, as a (0001) film at 0% biaxial strain", "the wurtzite phase's static permittivity along c": {"r²SCAN+rVV10": -0.22, "r²SCAN": -0.21, "PBEsol": -0.24, "LDA": -0.23, "methods_agree_on_the_sign": "yes"}, "the wurtzite phase's e33, in C/m²": {"r²SCAN+rVV10": -0.18, "r²SCAN": -0.18, "PBEsol": -0.18, "LDA": -0.19, "methods_agree_on_the_sign": "yes"}, "the wurtzite phase's d33 with its plane clamped, in pm/V": {"r²SCAN+rVV10": -0.68, "r²SCAN": -0.66, "PBEsol": -0.72, "LDA": -0.69, "methods_agree_on_the_sign": "yes"}, "the wurtzite phase's thickness coupling kt², in %": {"r²SCAN+rVV10": -1.1, "r²SCAN": -1.0, "PBEsol": -1.0, "LDA": -1.1, "methods_agree_on_the_sign": "yes"}, "the wurtzite phase's C33, in GPa": {"r²SCAN+rVV10": 21, "r²SCAN": 20, "PBEsol": 20, "LDA": 21, "methods_agree_on_the_sign": "yes"}}, "r²SCAN+rVV10_structure_of_the_wurtzite_phase": {"cell_A": [[9.567, 0.0, 0.0], [0.0, 11.047, 0.0], [0.0, 0.0, 10.475]], "fractional_positions": {"Ga": "0.9991 0.0017 0.0002; 0.1653 0.2503 0.9991; 0.0013 0.1669 0.2505; 0.1602 0.4154 0.2471; 0.9954 0.9997 0.5002; 0.1613 0.2513 0.5001; 0.9999 0.1671 0.7495; 0.1636 0.4176 0.7533; 0.9984 0.5005 0.9998; 0.1646 0.7496 0.0002; 0.0020 0.6670 0.2501; 0.1616 0.9157 0.2463; 0.9946 0.4987 0.5008; 0.1603 0.7527 0.4999; 0.0006 0.6655 0.7496; 0.1629 0.9160 0.7551; 0.3323 0.0001 0.0015; 0.5004 0.2472 0.0044; 0.3301 0.1705 0.2473; 0.5043 0.4101 0.2485; 0.5053 0.2460 0.4959; 0.3312 0.1625 0.7532; 0.3312 0.5014 0.0077; 0.4970 0.7518 0.9958; 0.3298 0.6748 0.2479; 0.5009 0.9196 0.2458; 0.5042 0.7530 0.5050; 0.3289 0.6701 0.7522; 0.5011 0.9171 0.7543; 0.6682 0.0004 0.9997; 0.8338 0.2492 0.9999; 0.6692 0.1645 0.2498; 0.8359 0.4116 0.2504; 0.6729 0.9980 0.4995; 0.8336 0.2490 0.4996; 0.6687 0.1609 0.7489; 0.8379 0.4156 0.7509; 0.6688 0.4974 0.0013; 0.8374 0.7525 0.9971; 0.8375 0.9201 0.2495; 0.6751 0.4989 0.5028; 0.8352 0.7506 0.5044; 0.6707 0.6694 0.7511; 0.8357 0.9174 0.7506", "Lu": "0.3333 0.0000 0.4966; 0.5007 0.4127 0.7517; 0.3305 0.5028 0.4869; 0.6667 0.6685 0.2484", "N": "0.0004 0.0039 0.1856; 0.1645 0.2511 0.1844; 0.9985 0.1645 0.4379; 0.1464 0.4102 0.4304; 0.0003 0.0014 0.6877; 0.1671 0.2506 0.6888; 0.9998 0.1671 0.9361; 0.1661 0.4175 0.9411; 0.9971 0.5013 0.1859; 0.1637 0.7500 0.1852; 0.9979 0.6641 0.4382; 0.1489 0.9123 0.4304; 0.0003 0.4994 0.6879; 0.1637 0.7525 0.6877; 0.0004 0.6657 0.9356; 0.1648 0.9164 0.9416; 0.3304 0.0022 0.1913; 0.5009 0.2446 0.1891; 0.3311 0.1835 0.4310; 0.5188 0.4099 0.4360; 0.3305 0.9960 0.7020; 0.4997 0.2306 0.6807; 0.3328 0.1673 0.9402; 0.4974 0.4160 0.9558; 0.3331 0.5013 0.1988; 0.4859 0.7589 0.1782; 0.3333 0.6891 0.4326; 0.5181 0.9117 0.4305; 0.3203 0.5073 0.6908; 0.4996 0.7504 0.6926; 0.3311 0.6665 0.9390; 0.5007 0.9190 0.9397; 0.6693 0.9998 0.1856; 0.8353 0.2470 0.1869; 0.6710 0.1626 0.4361; 0.8343 0.4138 0.4369; 0.6687 0.9958 0.6872; 0.8327 0.2492 0.6872; 0.6669 0.1668 0.9367; 0.8343 0.4150 0.9370; 0.6701 0.4857 0.1845; 0.8488 0.7589 0.1813; 0.6684 0.6657 0.4532; 0.8347 0.9145 0.4369; 0.6819 0.5061 0.6874; 0.8369 0.7524 0.6907; 0.6675 0.6667 0.9412; 0.8341 0.9185 0.9363"}}, "run_times": ["one phase's search with PET-MAD, and its r²SCAN+rVV10 relaxations in our DFT code (96 atoms): 175 s on 4 vCPUs (AMD EPYC).", "one phase's search with PET-MAD, and its r²SCAN+rVV10 relaxations in our DFT code (96 atoms): 116 s on 8 vCPUs (AMD EPYC).", "one phase's r²SCAN+rVV10 relaxations in our DFT code as a clamped film, with starts and steps from PET-MAD (96 atoms): 94 s on 8 vCPUs (AMD EPYC).", "r²SCAN+rVV10 relaxations and responses to fields and strains, for 1 phase, in our DFT code (96 atoms): 7,692 s on 16 vCPUs (AMD EPYC 9755).", "the phases relaxed again in r²SCAN, in our DFT code, with steps from PET-MAD (96 atoms): 122 s on 8 vCPUs (AMD EPYC).", "r²SCAN relaxations and responses to fields and strains, for 1 phase, in our DFT code (96 atoms): 4,969 s on 16 vCPUs (Intel Xeon).", "the phases relaxed again in PBEsol, in our DFT code, with steps from PET-MAD (96 atoms): 77 s on 8 vCPUs (Intel Xeon).", "PBEsol relaxations and responses to fields and strains, for 1 phase, in our DFT code (96 atoms): 3,285 s on 16 vCPUs (Intel Xeon).", "the phases relaxed again in LDA, in our DFT code, with steps from PET-MAD (96 atoms): 83 s on 8 vCPUs (AMD EPYC).", "LDA relaxations and responses to fields and strains, for 1 phase, in our DFT code (96 atoms): 4,797 s on 16 vCPUs (AMD EPYC 9755).", "HSE06 single points in our DFT code, with a search for lower electronic states (96 atoms): 349 s on 16 vCPUs (Intel Xeon)."]}